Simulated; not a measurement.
{"formula": "TiNiSn", "space_group": "F-43m", "property": "the elastic constants, and the bulk, shear and Young's moduli", "method": {"name": "small strains, starting from the crystal as relaxed in optB88-vdW", "program": "VASP 6.6.1", "run_in": "optB88-vdW", "as_run": ["VASP strained the relaxed crystal, in optB88-vdW."], "in_general": "The cell is strained slightly along each independent direction, its atoms are relaxed, and the elastic constants are read from the stresses, in the ground state's own method and magnetic order. The moduli are Hill's means for a dense polycrystal at 0 K. They say how a perfect crystal gives at first, and nothing of when it yields or breaks. Our DFT code, VASP or ABINIT gives the forces and stresses, and our own scripts fit the constants to them. Outside our DFT code they also relax the atoms, and they correct VASP's stress for its cutoff."}, "notes": ["VASP strained the relaxed crystal, in optB88-vdW."], "structure": {"cell": {"a": 5.935}, "sites": [["Ti", "4a", 0, 0, 0], ["Ni", "4c", 0.25, 0.25, 0.25], ["Sn", "4b", 0.5, 0.5, 0.5]], "relaxed_in": "optB88-vdW", "starting_structure": "a calculated one from the Materials Project"}, "values": {"bulk_modulus_in_GPa": 126, "shear_modulus_in_GPa": 67, "Young's_modulus_in_GPa": 171}, "notes_on_the_results": {"notes": ["Elastic constants in GPa (atoms relaxed under strains of about 1%): C₁₁ = 220, C₁₂ = 79.2, C₄₄ = 65.0.", "A polycrystal, by Hill's mean: bulk modulus 126 GPa, shear modulus 67.1 GPa, Young's modulus 171 GPa, Poisson's ratio 0.27."]}, "run_times": {"this_calculation": ["The learned potential PET-OMat, finite-difference Hessian to precondition DFT's relaxation, 2 runs (3 atoms): 9 to 10 s each on 4 vCPUs (AMD EPYC).", "VASP, optB88-vdW relaxation in a fixed cell for the elastic constants, 2 runs (3 atoms, 18×18×18 k-mesh, 2 steps): 7.3 to 8.6 min each on 16 vCPUs.", "Together these used 4.3 vCPU-hours."]}}